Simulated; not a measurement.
{"formula": "PbCl3F4", "space_group": "P-1", "property": "electric field gradients and quadrupole couplings", "method": {"name": "r²SCAN+rVV10", "program": "dft", "known_error": "In our tests on 74 crystals, 83 quadrupole couplings of various elements lay typically 10% from the measured ones, and within 25% four times in five, though small ones can be far off."}, "notes": ["The gradients are for atoms at rest. Vzz is the tensor's principal value of largest size. A coupling is the size of eQVzz/h, for the isotope's tabulated quadrupole moment Q (Stone, IAEA, INDC(NDS)-0833, 2021). A site's number counts its element's sites in the structure's order.", "Spin–orbit coupling is left out, which can move the gradients at and beside Pb. In our tests it moved some heavy elements' by next to nothing, and Bi's in Bi₂Se₃ by over half.", "We haven't compared a gradient at Pb with measurement, so the known error doesn't cover it."], "caution": "Some of these results are doubtful; see the notes after them.", "values": {"sites": {"Pb": {"Vzz_1e21_V_per_m2": -28.2, "asymmetry": 0.25}, "Cl1": {"Vzz_1e21_V_per_m2": 56.8, "asymmetry": 0.0, "Vzz_axis": "towards a neighbouring Cl", "isotope": "35Cl", "quadrupole_coupling_size_MHz": 112, "highest_NQR_line_MHz": 56.1}, "Cl2": {"Vzz_1e21_V_per_m2": 51.4, "asymmetry": 0.09, "Vzz_axis": "towards a neighbouring Cl", "isotope": "35Cl", "quadrupole_coupling_size_MHz": 102, "highest_NQR_line_MHz": 50.8}, "Cl3": {"Vzz_1e21_V_per_m2": 52.4, "asymmetry": 0.11, "Vzz_axis": "towards a neighbouring Cl", "isotope": "35Cl", "quadrupole_coupling_size_MHz": 103, "highest_NQR_line_MHz": 51.8}, "F1": {"Vzz_1e21_V_per_m2": 13.5, "asymmetry": 0.67}, "F2": {"Vzz_1e21_V_per_m2": 11.3, "asymmetry": 0.73}, "F3": {"Vzz_1e21_V_per_m2": 22.7, "asymmetry": 0.05}, "F4": {"Vzz_1e21_V_per_m2": 17.1, "asymmetry": 0.11}}}, "structure": {"cell": {"a": 4.182, "b": 6.729, "c": 12.124, "alpha": 69.48, "beta": 85.26, "gamma": 87.43}, "sites": [["Pb", "2i", 0.0362, 0.2889, 0.4432], ["Cl", "2i", 0.6299, 0.1986, 0.8727], ["Cl", "2i", 0.4471, 1.0314, 0.7854], ["Cl", "2i", 0.8858, 0.3632, 0.0435], ["F", "2i", -0.0285, 0.3547, 0.601], ["F", "2i", -0.2119, 0.0013, 0.4352], ["F", "2i", 0.1124, 0.3352, 0.2728], ["F", "2i", 0.464, 0.6313, 0.5645]], "relaxed_in": "r²SCAN+rVV10", "starting_structure": "a calculated one from the Alexandria database"}, "ground_state": {"method": "r²SCAN+rVV10", "program": "dft", "energy_above_hull_meV_per_atom": 52, "magnetic_order": "none"}, "notes_on_the_results": {"notes": ["By Löwdin's projections, Cl1's p orbital along the axis of Vzz holds 1.05 electrons, and the two across it 1.97 each on average; Cl2's p orbital along the axis of Vzz holds 1.09 electrons, and the two across it 1.95 each on average; Cl3's p orbital along the axis of Vzz holds 1.09 electrons, and the two across it 1.94 each on average. These counts move charge from anions to cations, so they compare only between sites with like neighbours, and to about 0.03 electron. In our tests such counts followed large changes of a gradient, but not always those of about 10%.", "At Pb, F1, F2, F3 and F4, a coarser mesh of k-points may change the gradient by up to a quarter, or by 0.04 × 10²¹ V/m² where it is small.", "The remaining notes are on the crystal's structure and ground state.", "The crystal's relaxation moved far from the starting structure.", "The ground state's bands, in r²SCAN+rVV10, touch or overlap only slightly, and that functional can close a real gap."]}, "run_times": {"this_property": ["r²SCAN+rVV10 single point with electric field gradients, 2 runs (16 atoms): 31 s (312 k-points) and 57 s (624 k-points) on 16 vCPUs (Intel Xeon).", "r²SCAN+rVV10 single point (16 atoms, 312 k-points): 77 s on 16 vCPUs (Intel Xeon).", "Together these used 44 vCPU-minutes."]}}